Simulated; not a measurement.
{"formula": "YRu2", "space_group": "Fd-3m", "property": "Mössbauer parameters", "of": {"nucleus": "99Ru"}, "method": {"name": "r²SCAN", "program": "dft", "known_error": "In our tests its isomer shifts missed 11 measured ones by 0.06 mm/s on average, of a range of 1.9."}, "notes": ["The parameters are for atoms at rest. Velocities are for the γ ray of 89.4 keV. The coupling is eQVzz, for the excited level's tabulated quadrupole moment Q of +231 mb (Stone, IAEA, INDC(NDS)-0833, 2021).", "The hyperfine field rests on the calculated magnetic order, leaves out its orbital and dipolar parts, which can be as large, and isn't given as a value. In our tests on two oxides, with parallel spins, it was 0.9 and 2.9 times the measured one.", "The isomer shift is against Ru metal, from the density at the nucleus by a straight line that is fitted to the measured shifts of 11 sites. Four of those are complex ions, which we calculated in salts of our own choice. We haven't compared this nucleus's calculated couplings with measured ones.", "The gradients are those of the magnetic state, whose order, uneven filling of the orbitals or slight distortion can give a site a gradient or an asymmetry that the structure's symmetry forbids."], "caution": "The crystal's structure or ground state is in some doubt; see the notes after the results.", "structure": {"origin_choice": 2, "cell": {"a": 7.511}, "sites": [["Y", "8a", 0.125, 0.125, 0.125], ["Ru", "16d", 0.5, 0.5, 0.5]], "relaxed_in": "r²SCAN", "starting_structure": "a calculated one from the Open Quantum Materials Database"}, "values": {"sites": {"Ru": {"isomer_shift_mm_per_s": 0.15, "quadrupole_coupling_mm_per_s": -0.15, "Vzz_1e21_V_per_m2": -1.99, "asymmetry": 0, "Vzz_axis": "along ⟨111⟩", "contact_hyperfine_field_T": null}}}, "ground_state": {"method": "r²SCAN", "program": "dft", "energy_above_hull_meV_per_atom": 27, "magnetic_order": "ferromagnetic", "kind_of_order_is_decided_in_this_method": false}, "notes_on_the_results": {"notes": ["At Ru the calculation gives a contact hyperfine field of −4.5 T, counted as positive along the crystal's net spin moment.", "By Löwdin's projections, Ru's d orbitals hold 7.31 electrons, and dxy + dx²−y² − (dxz + dyz)/2 − dz² is +0.26, with z along the axis of Vzz. These counts move charge from anions to cations, so they compare only between sites with like neighbours, and to about 0.03 electron. A positive imbalance makes Vzz more positive, but uneven p orbitals, which aren't counted, often outweigh it.", "The remaining notes are on the crystal's structure and ground state.", "The crystal lies 27 meV per atom above another structure of this formula, one from the Materials Project in space group P6_3/mmc.", "The magnetic order is undecided, since the lowest states are too close to rank with confidence. DFT often gives a metal weak moments that the real one lacks, so this one's may not be real."]}, "run_times": {"this_property": ["r²SCAN single point with electric field gradients (6 atoms, 16×16×16 k-mesh, spin-polarised): 18 s on 16 vCPUs (AMD EPYC).", "r²SCAN single point with electric field gradients (6 atoms, 12×12×12 k-mesh, spin-polarised): 28 s on 4 vCPUs (AMD EPYC).", "r²SCAN single point (6 atoms, 1,024 k-points, spin-polarised): 21 s on 4 vCPUs (Intel Xeon).", "Together these used 8.1 vCPU-minutes."]}}